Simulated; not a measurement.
{"formula": "ScHf2InC", "space_group": "P4/mmm", "property": "optical response and colour of a metal", "method": {"name": "r²SCAN", "program": "dft", "known_error": "In our tests on 21 metals, its reflectance near 633 nm missed the measured one by 4 percentage points in the median, but by 19 to 28 in copper, TiN and AuAl₂, and in an earlier test by 38 in VN."}, "notes": ["The spectrum is that of independent particles, without local fields or spin–orbit coupling. The free electrons' damping isn't calculated, but taken as 0.1 eV. The transitions between bands are smeared by 0.1 eV, and their lifetimes, which would smooth peaks and dips, are left out.", "A reflectance is a flat surface's at normal incidence, and the colour is that of its mirror reflection in daylight. They and ε are means over polarisations. The film is free-standing and has that mean ε, and the sunlight is AM1.5G. The sphere is far smaller than the wavelength, and a value for a range is a mean over photon energy.", "The lowest plasmon is taken as the first energy at which ε₁ rises through zero with an ε₂ under 2, or under 5 if that zero is sharp. The strongest peak of energy loss can lie far higher."], "structure": {"cell": {"a": 4.5, "c": 4.521}, "sites": [["Sc", "1a", 0, 0, 0], ["Hf", "2e", 0, 0.5, 0.5], ["In", "1c", 0.5, 0.5, 0], ["C", "1b", 0, 0, 0.5]], "relaxed_in": "r²SCAN", "starting_structure": "a calculated one from the Alexandria database"}, "values": {"unscreened_plasma_energy_of_free_electrons_eV": 3.76, "least_unscreened_plasma_energy_over_polarisations_eV": 3.68, "polarisation_of_plasmon_and_onset": "none, as they are those of the mean ε", "lowest_plasmon_eV": 0.78, "interband_onset_eV": null, "width_of_clear_window_above_plasmon_eV": 0.0, "reflectance_percent": {"450 nm": 55, "550 nm": 49, "633 nm": 45, "650 nm": 44}, "permittivity_at_633_nm": {"ε1": 18, "ε2": 14}, "interband_ε2": {"0.5 eV": 0.41, "0.75 eV": 1.8, "1 eV": 5.1, "1.25 eV": 9.5, "1.5 eV": 10, "2 eV": 14, "3 eV": 26, "5 eV": 7.5}, "colour_CIELAB": {"L*": 75, "a*": -2, "b*": -6, "C*": 7}, "sunlight_absorbed_by_an_opaque_piece_percent": 54, "daylight_through_a_10_nm_film_percent": 20, "width_of_hyperbolic_range_eV": 0.0, "absorption_of_a_small_sphere_in_water_um2_per_um3": {"400 to 700 nm": 7.4, "700 to 1350 nm": 3.6}, "mean_interband_ε2_from_800_to_2500_nm": 5.7}, "ground_state": {"method": "r²SCAN", "program": "dft", "energy_above_hull_meV_per_atom": 62, "magnetic_order": "none"}, "notes_on_the_results": {"notes": ["The free electrons' plasma energy is 3.76 eV (3.7 across c and 3.9 along c). With the transitions between bands, the lowest plasmon lies at 0.78 eV, where the mean ε₁ rises through zero and ε₂, with the free electrons' part, is 5.0. With such a loss a zero counts only if its width is under a fifth of its energy, and this one's width is 0.15 eV, which depends on the assumed damping. By axis, the lowest plasmons are: 0.76 eV across c and none under 8 eV (a zero at 0.84 eV is too damped) along c.", "Up to 8 eV, the mean ε₂ of the transitions between bands has local peaks of 28 at 2.7 eV and 9.7 at 4.7 eV. It is already over 1 at 0.3 eV, the lowest energy that is looked at, so no onset is given. But it falls under 1 higher up. Counting only energies below 5 eV, it stays there longest from 0.31 eV, and that stretch ends at 0.66 eV. It is over 1 at the plasmon, so no clear window, in which it would stay under 1, opens there.", "Between 0.5 and 5 eV, a small sphere of it in water absorbs with its most prominent peak at 4.28 eV, where its cross-section for each volume is 57 μm² per μm³ and ε is −2.6 + 5.4i for the polarisation that absorbs most. The sphere's plasmon needs ε₁ near −3.5 and a small ε₂.", "From 5.10 eV to 5.59 eV, ε₁ is negative for one polarisation and positive for another, and that is the widest of several such stretches. But to count as hyperbolic it has to be larger in size than ε₂ in both, and no such range is 0.05 eV wide. Within that stretch it comes nearest at 5.44 eV, where ε is −1.8 + 8.3i across c and 1.9 + 8.7i along c."]}, "run_times": {"this_property": ["r²SCAN single point with independent-particle optics (5 atoms, 640 k-points, 320-point k-mesh for the optics, 84 bands, k·p interpolation between the k-points): 40 s on 4 vCPUs (AMD EPYC)."]}}